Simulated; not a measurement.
{"property": "hyperfine couplings of a paramagnetic defect, as ESR and ENDOR would see them", "host": "zinc-blende InP", "formula": "InP", "defect": "a vacancy of In next to an interstitial H", "symbol": "v_In–H_i", "charge": 1, "spin_S": "1/2", "method": "Every coupling is calculated by DFT, and not measured, in the plane-wave PAW program VASP 6.6.1 (a patched build), with the tensors as in Szász, Hornos, Marsman and Gali (Phys. Rev. B 88, 075202). Each is under its method's name: the screened hybrid HSE06; DD-PBE0, an unscreened hybrid with a share of 1/ε∞ = 0.103 of exact exchange (with ε∞ from r²SCAN in our DFT code); the meta-GGA r²SCAN; or the GGA PBEsol. With less exact exchange a trapped carrier tends to spread further. The cell has 216 sites, on r²SCAN's lattice from our DFT code, with one mean-value k-point, a cutoff of 400 eV and the PAW files H, In and P_GW. The starting structure and the spin came from an earlier search over sites, shapes and spins, in r²SCAN and HSE06 in our DFT code. HSE06 relaxed it at that spin, aiming at forces under 0.05 eV/Å. Each method was then made self-consistent at that one structure and spin, from HSE06's orbitals. To show the one k-point's error, which is probably smaller in the hybrids, PBEsol was also run on a 2×2×2 Monkhorst–Pack mesh. It leaves out the frozen core's polarisation at In and P. No quadrupole coupling is given for In, as the field gradient there depends too much on the PAW file or on spin–orbit coupling. The calculation is scalar-relativistic, with no spin–orbit coupling, and so has no g shift and no orbital term. It has no vibrations either. Nuclear spins, moments and abundances are from EasySpin's table, after Stone (IAEA INDC(NDS)-0658 and 0650).", "lab_check": "For nuclei other than transition-metal guests' own, the method passed its check against 73 measured couplings of 45 centres: HSE06's median error in a coupling's size was 7%, with 65 within 30%. DD-PBE0's was 7%, r²SCAN's 10% and PBEsol's 19%. HSE06's median error in 16 measured quadrupole couplings' sizes was 8%, and 58 of 71 centres had the point group of their source's model. Signs weren't checked, and many of the measured values were read from abstracts or from others' tables. Another 8 measured centres have no finished calculation.", "known_error": "In tests in HSE06 on a few centres, the largest coupling of the atom with the most spin changed by up to 7% in a cell twice as large (5 centres, in SiC, AlN, Si₃N₄ and HfO₂), by up to 3% with a higher cutoff and finer grids (9 centres), and by under 1% when relaxed further (10). In the first two of those tests, weaker couplings changed by up to 11% and 6%. All of those were at the Γ point. For five more centres in smaller cells of InGaZnO₄, In₂O₃ and ZnO, three of them at a mean-value point, the higher cutoff and finer grids changed none by over 4%. In narrower gaps the spin reaches further, and the errors are larger: for Se⁺ in Si, in PBEsol, 512 sites on a mesh changed the nearest Si's coupling by about 20%, and a weaker one by over a factor of two. Each PAW file was tested on a few small radicals or free ions, against all-electron X2C in PySCF in the same functional, with the coupling's operator by our own code. Each isotope below has VASP's error in a for the worst test with s-like spin, and for the worst with pure p or d spin, whose a comes from polarisation alone, where there was such a test. Those errors are percentages of the all-electron HSE06 value, and a positive one lies on the side away from zero. With p or d spin, much of r²SCAN's and PBEsol's difference from HSE06 in a is this error in the core's treatment, so b and the atoms' spins compare the functionals more fairly. The field gradients weren't tested in that way. Quadrupole couplings of B, Zn, Ga, Ge and In may be somewhat off. Searching 61 defects again, with three times the random moves, found a lower state at 7 of their 183 stable charges (4%).", "definitions": "Couplings are for H = S·A·I, with the state's whole spin S, and include the sign of the isotope's magnetic moment. The isotropic part a is the contact term. The axial part b is half of the dipolar principal value of largest size, so an axial tensor has a + 2b along its axis and a − b across it. At g = 2, 28.0 MHz splits a line by 1 mT. Vzz is the electric field gradient's principal value of largest size, and η is |Vxx − Vyy|/|Vzz|. In the methods other than HSE06, b and Vzz are from the principal values whose axes lie nearest to HSE06's. An atom's spin is the net spin, in electrons, of all the space that is nearer to it than to any other atom, so a vacancy's is shared among its neighbours. The parts by angular momentum are those within its PAW sphere, which misses much of a diffuse orbital and can take in some of a neighbour's. Places are in Å from the defect's middle. They and the axes are in the Cartesian frame of the primitive cell below. A small v is a vacancy.", "notes": ["The search met a lower state, at this charge or another, in which the host had rearranged further or another defect had formed. That state wasn't taken as a start.", "In HSE06 the opposed spins add to -0.87, with up to -0.74 on one atom. If that is a further unpaired electron, and not just polarisation, one determinant isn't a pure spin state, and these couplings lack the projection on to one, which can change them by a third or more."], "structure_in_HSE06": {"in_words": "One H lies between the sites, with 1 P at 1.41 Å. A 4-fold site of In is empty, 1.30 Å from the H.", "atoms_as_element_x_y_z_spin": ["H -0.38 0.37 -0.37 0.02", "P -1.19 1.19 -1.19 0.00", "P -1.19 -1.95 1.95 -0.74", "P 1.97 1.22 1.97 0.76", "P 1.97 -1.97 -1.22 0.76", "In -2.61 2.62 0.40 0.00", "In -2.61 -0.40 -2.62 0.00", "In 0.42 2.62 -2.62 0.00"]}, "spin_on_all_atoms_by_element": {"HSE06": {"H": 0.02, "In": 0.02, "P": 0.96}, "DD-PBE0": {"H": 0.02, "In": 0.03, "P": 0.96}, "r²SCAN": {"H": 0.02, "In": 0.01, "P": 0.97}, "PBEsol": {"H": 0.01, "In": 0.04, "P": 0.94}, "PBEsol on the mesh": {"H": 0.01, "In": 0.05, "P": 0.94}}, "isotopes": {"¹H": {"I": "1/2", "γ/2π_MHz/T": 42.577, "natural_abundance_percent": 99.9885, "tests_on_radicals": {"with s-like spin": {"all_electron_a_in_HSE06_MHz": 1440, "VASP's_error_percent": {"HSE06": 0, "r²SCAN": 1, "PBEsol": 0}}}}, "³¹P": {"I": "1/2", "γ/2π_MHz/T": 17.251, "natural_abundance_percent": 100.0, "tests_on_radicals": {"with s-like spin": {"all_electron_a_in_HSE06_MHz": 1159, "VASP's_error_percent": {"HSE06": 2, "r²SCAN": -4, "PBEsol": 3}}, "with pure p spin": {"all_electron_a_in_HSE06_MHz": 131, "VASP's_error_percent": {"HSE06": 14, "r²SCAN": -21, "PBEsol": 31}}, "VASP's_error_in_b_in_HSE06_percent": -1}}, "¹¹⁵In": {"I": "9/2", "γ/2π_MHz/T": 9.386, "Q_barn": 0.77, "natural_abundance_percent": 95.71, "tests_on_radicals": {"with s-like spin": {"all_electron_a_in_HSE06_MHz": 3007, "VASP's_error_percent": {"HSE06": -1, "r²SCAN": 1, "PBEsol": 4}}, "with pure p spin": {"all_electron_a_in_HSE06_MHz": -489, "VASP's_error_percent": {"HSE06": 8, "r²SCAN": 53, "PBEsol": 2}}, "VASP's_error_in_b_in_HSE06_percent": 2}}}, "about_the_shells": "No symmetry was imposed on the runs. The approximate point group has those of the crystal's operations that keep the nearby atoms within 0.07 Å (0.2 Å in a flexible network, if its bonds match), and the main spins and their couplings within 15%, in HSE06 or on a mesh if one was run. Spins and tensors are averaged over it, since the supercell and its k-point often have less symmetry than the defect. Where they split like nuclei by more than that, the group found is too low. A shell is the nuclei of one element that lie about as far from the defect's middle and whose principal values match within about 5% of the largest, by symmetry or by chance. Its values are their mean, and its place, neighbours and axis are those of one of them. Only the defect's own atoms, those with the most spin and the most strongly coupled are given, and none that lies nearly as close to the defect's image in the next cell. The values are for one frozen structure, whose spin can be gathered on fewer atoms than ESR finds. A real centre that hops or tunnels between like distortions shows their average, and one on another of the host's sites may differ.", "approximate_point_group": "Cs", "shells": [{"nucleus": "¹H", "count": 1, "role": "the defect's own", "place_Å": "-0.38 0.37 -0.37", "from_the_nearest_atom_with_the_most_spin_Å": 3.43, "neighbours": "1 P at 1.41 Å", "spin_on_each_atom": {"HSE06": 0.02, "DD-PBE0": 0.018, "r²SCAN": 0.018, "PBEsol": 0.014, "PBEsol on the mesh": 0.015}, "isotropic_a_MHz": {"HSE06": 0.69, "DD-PBE0": 0.62, "r²SCAN": 1.0, "PBEsol": 0.17, "PBEsol on the mesh": 0.99}, "axial_b_MHz": {"HSE06": -4.29, "DD-PBE0": -3.74, "r²SCAN": -3.8, "PBEsol": -2.2, "PBEsol on the mesh": -2.76}, "principal_values_in_HSE06_MHz": [-7.89, 6.64, 3.33], "axis_of_b_in_HSE06": "-0.36 -0.66 0.66"}, {"nucleus": "³¹P", "count": 2, "role": "the one with the most spin in HSE06", "place_Å": "1.97 -1.97 -1.22", "neighbours": "3 In at 2.56 Å", "spin_on_each_atom": {"HSE06": 0.763, "DD-PBE0": 0.687, "r²SCAN": 0.707, "PBEsol": 0.495, "PBEsol on the mesh": 0.541}, "spin_in_its_sphere_in_HSE06": {"s": 0.015, "p": 0.376, "d": -0.001}, "isotropic_a_MHz": {"HSE06": 166, "DD-PBE0": 119, "r²SCAN": 262, "PBEsol": 135, "PBEsol on the mesh": 137}, "axial_b_MHz": {"HSE06": 241, "DD-PBE0": 220, "r²SCAN": 222, "PBEsol": 158, "PBEsol on the mesh": 172}, "principal_values_in_HSE06_MHz": [648, -76.9, -73.2], "axis_of_b_in_HSE06": "0.58 -0.57 -0.58"}, {"nucleus": "³¹P", "count": 1, "caution": "Some of these results are doubtful; see the notes after them.", "place_Å": "-1.19 -1.95 1.95", "from_the_nearest_atom_with_the_most_spin_Å": 4.48, "neighbours": "3 In at 2.56 Å", "spin_on_each_atom": {"HSE06": -0.735, "DD-PBE0": -0.638, "r²SCAN": -0.66, "PBEsol": -0.297, "PBEsol on the mesh": -0.447}, "spin_in_its_sphere_in_HSE06": {"s": -0.014, "p": -0.363, "d": 0.001}, "isotropic_a_MHz": {"HSE06": -147, "DD-PBE0": -94.9, "r²SCAN": -226, "PBEsol": -55.4, "PBEsol on the mesh": -90.4}, "axial_b_MHz": {"HSE06": -234, "DD-PBE0": -207, "r²SCAN": -210, "PBEsol": -97.2, "PBEsol on the mesh": -146}, "principal_values_in_HSE06_MHz": [-616, 88.4, 86.6], "axis_of_b_in_HSE06": "0.58 0.58 -0.58", "notes_on_the_results": {"caution": ["Between the one k-point and the mesh, PBEsol differs by over a third in this shell's largest hyperfine coupling, so every method is rough there."]}}, {"nucleus": "¹¹⁵In", "count": 4, "place_Å": "3.36 2.61 0.33", "from_the_nearest_atom_with_the_most_spin_Å": 2.56, "neighbours": "4 P at 2.54 to 2.56 Å", "spin_on_each_atom": {"HSE06": 0.001, "DD-PBE0": 0.003, "r²SCAN": -0.001, "PBEsol": 0.005, "PBEsol on the mesh": 0.005}, "spin_in_its_sphere_in_HSE06": {"s": -0.005, "p": -0.006, "d": 0.01}, "isotropic_a_MHz": {"HSE06": -117, "DD-PBE0": -106, "r²SCAN": -103, "PBEsol": -71.1, "PBEsol on the mesh": -77.3}, "axial_b_MHz": {"HSE06": -2.29, "DD-PBE0": -2.37, "r²SCAN": -2.39, "PBEsol": -1.72, "PBEsol on the mesh": -1.77}, "principal_values_in_HSE06_MHz": [-122, -116, -114], "axis_of_b_in_HSE06": "0.32 0.30 0.90"}, {"nucleus": "¹¹⁵In", "count": 2, "place_Å": "3.37 -3.36 0.41", "from_the_nearest_atom_with_the_most_spin_Å": 2.56, "neighbours": "4 P at 2.54 to 2.56 Å", "spin_on_each_atom": {"HSE06": 0.001, "DD-PBE0": 0.002, "r²SCAN": -0.001, "PBEsol": 0.003, "PBEsol on the mesh": 0.004}, "spin_in_its_sphere_in_HSE06": {"s": -0.005, "p": -0.007, "d": 0.01}, "isotropic_a_MHz": {"HSE06": -117, "DD-PBE0": -105, "r²SCAN": -101, "PBEsol": -71.0, "PBEsol on the mesh": -79.9}, "axial_b_MHz": {"HSE06": -2.2, "DD-PBE0": -2.29, "r²SCAN": -2.42, "PBEsol": -1.67, "PBEsol on the mesh": -1.87}, "principal_values_in_HSE06_MHz": [-121, -116, -114], "axis_of_b_in_HSE06": "-0.32 0.28 0.91"}, {"nucleus": "¹¹⁵In", "count": 2, "caution": "Some of these results are doubtful; see the notes after them.", "place_Å": "-2.59 -3.35 0.33", "from_the_nearest_atom_with_the_most_spin_Å": 5.01, "neighbours": "4 P at 2.55 to 2.56 Å", "spin_on_each_atom": {"HSE06": -0.001, "DD-PBE0": -0.002, "r²SCAN": 0.001, "PBEsol": -0.002, "PBEsol on the mesh": -0.003}, "spin_in_its_sphere_in_HSE06": {"s": 0.005, "p": 0.006, "d": -0.01}, "isotropic_a_MHz": {"HSE06": 114, "DD-PBE0": 99.3, "r²SCAN": 98.3, "PBEsol": 45.8, "PBEsol on the mesh": 70.6}, "axial_b_MHz": {"HSE06": 2.31, "DD-PBE0": 2.26, "r²SCAN": 2.38, "PBEsol": 1.18, "PBEsol on the mesh": 1.74}, "principal_values_in_HSE06_MHz": [119, 113, 111], "axis_of_b_in_HSE06": "-0.33 -0.31 0.89", "notes_on_the_results": {"caution": ["Between the one k-point and the mesh, PBEsol differs by over a third in this shell's largest hyperfine coupling, so every method is rough there."]}}, {"nucleus": "¹¹⁵In", "count": 1, "caution": "Some of these results are doubtful; see the notes after them.", "place_Å": "0.42 -3.36 3.36", "from_the_nearest_atom_with_the_most_spin_Å": 5.02, "neighbours": "4 P at 2.55 to 2.56 Å", "spin_on_each_atom": {"HSE06": -0.002, "DD-PBE0": -0.003, "r²SCAN": 0.001, "PBEsol": -0.003, "PBEsol on the mesh": -0.004}, "spin_in_its_sphere_in_HSE06": {"s": 0.005, "p": 0.006, "d": -0.01}, "isotropic_a_MHz": {"HSE06": 112, "DD-PBE0": 97.4, "r²SCAN": 95.0, "PBEsol": 44.2, "PBEsol on the mesh": 67.3}, "axial_b_MHz": {"HSE06": 2.43, "DD-PBE0": 2.47, "r²SCAN": 2.58, "PBEsol": 1.38, "PBEsol on the mesh": 1.89}, "principal_values_in_HSE06_MHz": [117, 111, 109], "axis_of_b_in_HSE06": "0.89 0.32 -0.32", "notes_on_the_results": {"caution": ["Between the one k-point and the mesh, PBEsol differs by over a third in this shell's largest hyperfine coupling, so every method is rough there."]}}, {"nucleus": "³¹P", "count": 4, "place_Å": "1.87 -4.81 -4.07", "from_the_nearest_atom_with_the_most_spin_Å": 4.03, "neighbours": "4 In at 2.56 Å", "spin_on_each_atom": {"HSE06": 0.046, "DD-PBE0": 0.05, "r²SCAN": 0.05, "PBEsol": 0.044, "PBEsol on the mesh": 0.048}, "spin_in_its_sphere_in_HSE06": {"s": 0.002, "p": 0.026}, "isotropic_a_MHz": {"HSE06": 25.7, "DD-PBE0": 19.6, "r²SCAN": 32.0, "PBEsol": 20.0, "PBEsol on the mesh": 22.5}, "axial_b_MHz": {"HSE06": 17.6, "DD-PBE0": 19.2, "r²SCAN": 18.9, "PBEsol": 16.8, "PBEsol on the mesh": 17.5}, "principal_values_in_HSE06_MHz": [60.9, 8.37, 7.71], "axis_of_b_in_HSE06": "-0.33 0.66 0.68"}], "agreement_between_methods": {"about": "Each is against HSE06. The overlap is 1 − Σ|s − s′|/Σ(|s| + |s′|) over all atoms, and is 1 where their spins are the same. The counts and the mean are over the shells above that have a principal value of 5 MHz or more in HSE06, and the mean is of the changes' sizes, in the principal value whose axis lies nearest to that of HSE06's largest.", "DD-PBE0": {"overlap_of_the_atoms'_spins": 0.94, "shells_with_the_same_sign_of_a": "8 of 8", "same_strongest_shell": true, "mean_change_in_the_largest_principal_value_percent": 12}, "r²SCAN": {"overlap_of_the_atoms'_spins": 0.95, "shells_with_the_same_sign_of_a": "8 of 8", "same_strongest_shell": true, "mean_change_in_the_largest_principal_value_percent": 12}, "PBEsol": {"overlap_of_the_atoms'_spins": 0.76, "shells_with_the_same_sign_of_a": "8 of 8", "same_strongest_shell": true, "mean_change_in_the_largest_principal_value_percent": 43}}, "host_crystal": {"space_group": "F-43m", "primitive_cell_Å": ["2.9534 -2.9534 0.0000", "-2.9534 0.0000 -2.9533", "2.9534 2.9534 0.0000"], "supercell_matrix": [[-3, -6, -3], [-3, 0, 3], [-3, 0, -3]], "nearest_image_Å": 17.7}, "run_times": ["a rough start in PBEsol or PBEsol+U, an HSE06 relaxation, and the couplings in HSE06 and then in the three other methods, and in PBEsol on a mesh, in VASP (216 atoms): 14,962 s on 32 vCPUs (AMD EPYC)."]}